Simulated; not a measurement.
{"material": "amorphous Hf₀.₉La₀.₁O₁.₉₅ on GaN", "family": "amorphous insulators on GaN and silicon carbide", "design": {"channel": "GaN", "host": "Hf", "guest": "La", "share": 0.1, "nitrogen": 0}, "what": "one periodic stack of amorphous Hf₀.₉La₀.₁O₁.₉₅ and GaN(0001), with two interfaces", "formula": "Ga120Hf32La4H18N120O79", "method": "Quenched from the melt with the learned potential PET-MAD, and partly relaxed in r²SCAN with the channel's inner planes held. The barriers use this stack's line-up, HSE06 edges for the channel, and dielectric-dependent PBE0 edges for the vibrating glass. The channel is two mirrored halves, whose backs are capped with hydrogen and face each other across a gap.", "check_against_measurements": {"summary": "Barriers for holes were compared with 18 photoemission values from three groups, mostly of simple oxides on GaN. A change of insulator within one group's values was 0.63 eV off, against 1.03 eV for predicting no change, but among the metal oxides alone it was hardly better than predicting no change. Barriers for electrons failed the same check (1.6 eV off, no better than no change), and oxynitrides, the interface's own dipole and the other properties are unchecked.", "properties": {"barrier for holes": {"bar": "missed, with an error in a change of 0.63 eV, where 0.5 was allowed and predicting no change gives 1.03", "least_change_taken_as_resolved": "0.65 eV"}}, "failed": {"barrier for electrons": "an error in a change of 1.63 eV, against a bar of 0.50 and 1.60 for predicting no change"}}, "known_limit": "Against 12 measured cases on GaN and SiC, ten of this method's conduction edges were within about 0.8 eV, as often high as low. MgO's was about 3 eV too low, and that of an oxide of Al and Ti 1.5 eV too high. So a change in the barrier for electrons between insulators was no better than predicting none.", "caveats": ["By our own rule, a cell is partly crystallised if its cations' strongest Bragg peak is over half a perfect crystal's. Glassy ones have 0.15 to 0.4 of it, and some lie between.", "The hybrid's gaps of these glasses can miss those of real films by about 2 eV either way. Silica's is 9.9 eV against a measured 8.9 (Afanas'ev and Stesmans, 2000), and MgO's barriers on GaN are 2.3 eV for holes and 0.1 for electrons, against a measured 1.2 and 2.8 (Supardan and colleagues, 2019)."], "against_photoemission": "This very pair wasn't compared. In the check's HfO₂ on GaN, the barrier for holes is 0.31 eV above the median of 2 series of measurements (whose values span 1.3 eV). This design may miss by another amount.", "quench_ps": 13.8, "partly_crystallised": false, "strongest_bragg_peak_of_the_cations": 0.324, "barriers_ev": {"electrons": 1.826, "holes": 1.097}, "r2scan_gap_at_one_k_point_ev": 2.383, "largest_force_left_ev_angstrom": 0.106, "structure_from_learned_potential": {"lattice_angstrom": [[9.567, 5.524, 0.0], [-9.567, 5.524, 0.0], [0.0, 0.0, 44.667]], "sites_fractional": [["Ga", 0.0016, 0.5002, 0.6301], ["Ga", 0.1588, 0.8279, 0.6291], ["Ga", 0.9942, 0.9928, 0.6285], ["Ga", 0.1673, 0.3317, 0.6259], ["Ga", 0.3307, 0.6641, 0.6283], ["Ga", 0.3325, 0.1611, 0.6279], ["Ga", 0.499, 0.4992, 0.6289], ["Ga", 0.6641, 0.8327, 0.6306], ["Ga", 0.5011, 0.9991, 0.6272], ["Ga", 0.6685, 0.3348, 0.6271], ["Ga", 0.8322, 0.666, 0.6243], ["Ga", 0.8307, 0.1641, 0.6258], ["N", 0.165, 0.6653, 0.6143], ["N", 0.3302, 0.9933, 0.6143], ["N", 0.1637, 0.1617, 0.6141], ["N", 0.334, 0.498, 0.6136], ["N", 0.498, 0.8309, 0.6142], ["N", 0.4989, 0.332, 0.6146], ["N", 0.6623, 0.6661, 0.6138], ["N", 0.8307, 0.9968, 0.6141], ["N", 0.6655, 0.1673, 0.6128], ["N", 0.8359, 0.4987, 0.6133], ["N", 0.9989, 0.8328, 0.6125], ["N", 0.0001, 0.3325, 0.6136], ["Ga", 0.1663, 0.6665, 0.5706], ["Ga", 0.3326, 0.9985, 0.5703], ["Ga", 0.1659, 0.1655, 0.5701], ["Ga", 0.3339, 0.5001, 0.5699], ["Ga", 0.5001, 0.8329, 0.5705], ["Ga", 0.4998, 0.3335, 0.5703], ["Ga", 0.6652, 0.667, 0.5701], ["Ga", 0.8329, 0.9987, 0.5702], ["Ga", 0.6662, 0.1668, 0.5694], ["Ga", 0.8343, 0.4994, 0.5697], ["Ga", 0.0009, 0.8341, 0.5694], ["Ga", 0.0002, 0.3339, 0.5699], ["N", 0.0, 0.5, 0.5557], ["N", 0.1667, 0.8333, 0.5557], ["N", 0.0, 0.0, 0.5557], ["N", 0.1667, 0.3333, 0.5557], ["N", 0.3333, 0.6667, 0.5557], ["N", 0.3333, 0.1667, 0.5557], ["N", 0.5, 0.5, 0.5557], ["N", 0.6667, 0.8333, 0.5557], ["N", 0.5, 0.0, 0.5557], ["N", 0.6667, 0.3333, 0.5557], ["N", 0.8333, 0.6667, 0.5557], ["N", 0.8333, 0.1667, 0.5557], ["Ga", 0.0, 0.5, 0.5119], ["Ga", 0.1667, 0.8333, 0.5119], ["Ga", 0.0, 0.0, 0.5119], ["Ga", 0.1667, 0.3333, 0.5119], ["Ga", 0.3333, 0.6667, 0.5119], ["Ga", 0.3333, 0.1667, 0.5119], ["Ga", 0.5, 0.5, 0.5119], ["Ga", 0.6667, 0.8333, 0.5119], ["Ga", 0.5, 0.0, 0.5119], ["Ga", 0.6667, 0.3333, 0.5119], ["Ga", 0.8333, 0.6667, 0.5119], ["Ga", 0.8333, 0.1667, 0.5119], ["N", 0.1667, 0.6667, 0.4975], ["N", 0.3333, 1.0, 0.4975], ["N", 0.1667, 0.1667, 0.4975], ["N", 0.3333, 0.5, 0.4975], ["N", 0.5, 0.8333, 0.4975], ["N", 0.5, 0.3333, 0.4975], ["N", 0.6667, 0.6667, 0.4975], ["N", 0.8333, 1.0, 0.4975], ["N", 0.6667, 0.1667, 0.4975], ["N", 0.8333, 0.5, 0.4975], ["N", 0.0, 0.8333, 0.4975], ["N", 1.0, 0.3333, 0.4975], ["Ga", 0.1667, 0.6667, 0.4537], ["Ga", 0.3333, 1.0, 0.4537], ["Ga", 0.1667, 0.1667, 0.4537], ["Ga", 0.3333, 0.5, 0.4537], ["Ga", 0.5, 0.8333, 0.4537], ["Ga", 0.5, 0.3333, 0.4537], ["Ga", 0.6667, 0.6667, 0.4537], ["Ga", 0.8333, 1.0, 0.4537], ["Ga", 0.6667, 0.1667, 0.4537], ["Ga", 0.8333, 0.5, 0.4537], ["Ga", 0.0, 0.8333, 0.4537], ["Ga", 1.0, 0.3333, 0.4537], ["N", 0.0, 0.5, 0.4394], ["N", 0.1667, 0.8333, 0.4394], ["N", 0.0, 0.0, 0.4394], ["N", 0.1667, 0.3333, 0.4394], ["N", 0.3333, 0.6667, 0.4394], ["N", 0.3333, 0.1667, 0.4394], ["N", 0.5, 0.5, 0.4394], ["N", 0.6667, 0.8333, 0.4394], ["N", 0.5, 0.0, 0.4394], ["N", 0.6667, 0.3333, 0.4394], ["N", 0.8333, 0.6667, 0.4394], ["N", 0.8333, 0.1667, 0.4394], ["Ga", 0.0, 0.5, 0.3956], ["Ga", 0.1667, 0.8333, 0.3956], ["Ga", 0.0, 0.0, 0.3956], ["Ga", 0.1667, 0.3333, 0.3956], ["Ga", 0.3333, 0.6667, 0.3956], ["Ga", 0.3333, 0.1667, 0.3956], ["Ga", 0.5, 0.5, 0.3956], ["Ga", 0.6667, 0.8333, 0.3956], ["Ga", 0.5, 0.0, 0.3956], ["Ga", 0.6667, 0.3333, 0.3956], ["Ga", 0.8333, 0.6667, 0.3956], ["Ga", 0.8333, 0.1667, 0.3956], ["N", 0.1667, 0.6667, 0.3812], ["N", 0.3333, 1.0, 0.3812], ["N", 0.1667, 0.1667, 0.3812], ["N", 0.3333, 0.5, 0.3812], ["N", 0.5, 0.8333, 0.3812], ["N", 0.5, 0.3333, 0.3812], ["N", 0.6667, 0.6667, 0.3812], ["N", 0.8333, 1.0, 0.3812], ["N", 0.6667, 0.1667, 0.3812], ["N", 0.8333, 0.5, 0.3812], ["N", 0.0, 0.8333, 0.3812], ["N", 1.0, 0.3333, 0.3812], ["H", 0.3333, 1.0, 0.3584], ["H", 0.1667, 0.1667, 0.3584], ["H", 0.3333, 0.5, 0.3584], ["H", 0.5, 0.8333, 0.3584], ["H", 0.6667, 0.6667, 0.3584], ["H", 0.6667, 0.1667, 0.3584], ["H", 0.8333, 0.5, 0.3584], ["H", 0.0, 0.8333, 0.3584], ["H", 1.0, 0.3333, 0.3584], ["Ga", 0.9923, 0.4966, 0.0012], ["Ga", 0.165, 0.83, 0.0011], ["Ga", 0.9985, 0.9966, 0.0007], ["Ga", 0.1671, 0.3332, 0.0006], ["Ga", 0.338, 0.6615, 0.0031], ["Ga", 0.3286, 0.1617, 0.9987], ["Ga", 0.498, 0.4958, 0.0002], ["Ga", 0.6663, 0.8358, 0.003], ["Ga", 0.497, 0.9973, 0.9951], ["Ga", 0.6649, 0.3326, 0.9979], ["Ga", 0.8302, 0.6655, 0.0008], ["Ga", 0.8377, 0.168, 0.9992], ["N", 0.166, 0.6611, 0.0138], ["N", 0.3343, 0.9985, 0.0133], ["N", 0.1648, 0.1645, 0.014], ["N", 0.3345, 0.4953, 0.0159], ["N", 0.4991, 0.8375, 0.0149], ["N", 0.4973, 0.3288, 0.0136], ["N", 0.6628, 0.6653, 0.0146], ["N", 0.8346, 0.0017, 0.0151], ["N", 0.6652, 0.1637, 0.0109], ["N", 0.8272, 0.497, 0.0152], ["N", 0.9991, 0.8306, 0.0149], ["N", 0.9988, 0.3331, 0.015], ["Ga", 0.1662, 0.6657, 0.0581], ["Ga", 0.3346, 0.0004, 0.0573], ["Ga", 0.167, 0.1665, 0.0578], ["Ga", 0.3338, 0.499, 0.0589], ["Ga", 0.5001, 0.8354, 0.0584], ["Ga", 0.4999, 0.3326, 0.0575], ["Ga", 0.666, 0.6659, 0.0583], ["Ga", 0.8342, 0.0011, 0.0585], ["Ga", 0.6661, 0.1659, 0.0565], ["Ga", 0.832, 0.4992, 0.0584], ["Ga", 0.9998, 0.8329, 0.0584], ["Ga", 0.9997, 0.333, 0.0583], ["N", 0.0, 0.5, 0.0725], ["N", 0.1667, 0.8333, 0.0725], ["N", 0.0, 0.0, 0.0725], ["N", 0.1667, 0.3333, 0.0725], ["N", 0.3333, 0.6667, 0.0725], ["N", 0.3333, 0.1667, 0.0725], ["N", 0.5, 0.5, 0.0725], ["N", 0.6667, 0.8333, 0.0725], ["N", 0.5, 0.0, 0.0725], ["N", 0.6667, 0.3333, 0.0725], ["N", 0.8333, 0.6667, 0.0725], ["N", 0.8333, 0.1667, 0.0725], ["Ga", 0.0, 0.5, 0.1163], ["Ga", 0.1667, 0.8333, 0.1163], ["Ga", 0.0, 0.0, 0.1163], ["Ga", 0.1667, 0.3333, 0.1163], ["Ga", 0.3333, 0.6667, 0.1163], ["Ga", 0.3333, 0.1667, 0.1163], ["Ga", 0.5, 0.5, 0.1163], ["Ga", 0.6667, 0.8333, 0.1163], ["Ga", 0.5, 0.0, 0.1163], ["Ga", 0.6667, 0.3333, 0.1163], ["Ga", 0.8333, 0.6667, 0.1163], ["Ga", 0.8333, 0.1667, 0.1163], ["N", 0.1667, 0.6667, 0.1306], ["N", 0.3333, 1.0, 0.1306], ["N", 0.1667, 0.1667, 0.1306], ["N", 0.3333, 0.5, 0.1306], ["N", 0.5, 0.8333, 0.1306], ["N", 0.5, 0.3333, 0.1306], ["N", 0.6667, 0.6667, 0.1306], ["N", 0.8333, 1.0, 0.1306], ["N", 0.6667, 0.1667, 0.1306], ["N", 0.8333, 0.5, 0.1306], ["N", 0.0, 0.8333, 0.1306], ["N", 1.0, 0.3333, 0.1306], ["Ga", 0.1667, 0.6667, 0.1744], ["Ga", 0.3333, 1.0, 0.1744], ["Ga", 0.1667, 0.1667, 0.1744], ["Ga", 0.3333, 0.5, 0.1744], ["Ga", 0.5, 0.8333, 0.1744], ["Ga", 0.5, 0.3333, 0.1744], ["Ga", 0.6667, 0.6667, 0.1744], ["Ga", 0.8333, 1.0, 0.1744], ["Ga", 0.6667, 0.1667, 0.1744], ["Ga", 0.8333, 0.5, 0.1744], ["Ga", 0.0, 0.8333, 0.1744], ["Ga", 1.0, 0.3333, 0.1744], ["N", 0.0, 0.5, 0.1888], ["N", 0.1667, 0.8333, 0.1888], ["N", 0.0, 0.0, 0.1888], ["N", 0.1667, 0.3333, 0.1888], ["N", 0.3333, 0.6667, 0.1888], ["N", 0.3333, 0.1667, 0.1888], ["N", 0.5, 0.5, 0.1888], ["N", 0.6667, 0.8333, 0.1888], ["N", 0.5, 0.0, 0.1888], ["N", 0.6667, 0.3333, 0.1888], ["N", 0.8333, 0.6667, 0.1888], ["N", 0.8333, 0.1667, 0.1888], ["Ga", 0.0, 0.5, 0.2326], ["Ga", 0.1667, 0.8333, 0.2326], ["Ga", 0.0, 0.0, 0.2326], ["Ga", 0.1667, 0.3333, 0.2326], ["Ga", 0.3333, 0.6667, 0.2326], ["Ga", 0.3333, 0.1667, 0.2326], ["Ga", 0.5, 0.5, 0.2326], ["Ga", 0.6667, 0.8333, 0.2326], ["Ga", 0.5, 0.0, 0.2326], ["Ga", 0.6667, 0.3333, 0.2326], ["Ga", 0.8333, 0.6667, 0.2326], ["Ga", 0.8333, 0.1667, 0.2326], ["N", 0.1667, 0.6667, 0.2469], ["N", 0.3333, 1.0, 0.2469], ["N", 0.1667, 0.1667, 0.2469], ["N", 0.3333, 0.5, 0.2469], ["N", 0.5, 0.8333, 0.2469], ["N", 0.5, 0.3333, 0.2469], ["N", 0.6667, 0.6667, 0.2469], ["N", 0.8333, 1.0, 0.2469], ["N", 0.6667, 0.1667, 0.2469], ["N", 0.8333, 0.5, 0.2469], ["N", 0.0, 0.8333, 0.2469], ["N", 1.0, 0.3333, 0.2469], ["H", 0.3333, 1.0, 0.2697], ["H", 0.1667, 0.1667, 0.2697], ["H", 0.3333, 0.5, 0.2697], ["H", 0.5, 0.8333, 0.2697], ["H", 0.6667, 0.6667, 0.2697], ["H", 0.6667, 0.1667, 0.2697], ["H", 0.8333, 0.5, 0.2697], ["H", 0.0, 0.8333, 0.2697], ["H", 1.0, 0.3333, 0.2697], ["La", 0.1163, 0.935, 0.9208], ["La", 0.0997, 0.0888, 0.8242], ["O", 0.0157, 0.4815, 0.6707], ["O", 0.1547, 0.4588, 0.7229], ["Hf", 0.54, 0.6765, 0.9359], ["O", 0.3067, 0.3081, 0.7213], ["O", 0.5772, 0.1956, 0.8364], ["O", 0.881, 0.0655, 0.8499], ["Hf", 0.5505, 0.0234, 0.906], ["Hf", 0.9935, 0.3141, 0.691], ["Hf", 0.8439, 0.8816, 0.8689], ["O", 0.714, 0.8337, 0.7591], ["O", 0.3005, 0.0585, 0.8411], ["Hf", 0.6089, 0.5768, 0.8724], ["Hf", 0.1638, 0.1459, 0.6911], ["O", 0.3018, 0.2926, 0.8407], ["O", 0.2998, 0.2795, 0.777], ["O", 0.5729, 0.6237, 0.7904], ["La", 0.3294, 0.94, 0.701], ["O", 0.1424, 0.9832, 0.7156], ["O", 0.0242, 0.1772, 0.7185], ["O", 0.3845, 0.6731, 0.9626], ["O", 0.8628, 0.3368, 0.8306], ["O", 0.7165, 0.7813, 0.9081], ["Hf", 0.6837, 0.5136, 0.6927], ["O", 0.9673, 0.6841, 0.9086], ["O", 0.4399, 0.5697, 0.8984], ["O", 0.165, 0.574, 0.9229], ["O", 0.8267, 0.6659, 0.665], ["O", 0.9819, 0.9794, 0.9596], ["O", 0.325, 0.1623, 0.9573], ["O", 0.1745, 0.8228, 0.96], ["Hf", 0.0382, 0.5625, 0.7328], ["O", 0.4495, 0.7842, 0.8179], ["O", 0.8731, 0.1728, 0.9573], ["O", 0.8053, 0.5816, 0.7967], ["O", 0.826, 0.1782, 0.6674], ["O", 0.0698, 0.0739, 0.7707], ["O", 0.1692, 0.3643, 0.9608], ["Hf", 0.7359, 0.6584, 0.76], ["O", 0.3448, 0.0547, 0.7619], ["La", 0.4271, 0.9854, 0.8121], ["Hf", 0.8203, 0.5217, 0.9328], ["Hf", 0.2997, 0.7693, 0.9383], ["O", 0.6833, 0.2611, 0.7748], ["O", 0.0305, 0.8998, 0.8577], ["O", 0.088, 0.3288, 0.8425], ["Hf", 0.1414, 0.2831, 0.7563], ["O", 0.4961, 0.4926, 0.9576], ["O", 0.17, 0.3219, 0.6689], ["O", 0.6675, 0.0132, 0.7926], ["Hf", 0.4096, 0.4442, 0.8061], ["O", 0.1209, 0.8657, 0.8022], ["O", 0.6088, 0.4727, 0.7357], ["Hf", 0.9668, 0.7923, 0.6981], ["O", 0.6382, 0.7806, 0.8529], ["O", 0.5168, 0.1884, 0.7167], ["O", 0.4294, 0.5471, 0.8455], ["O", 0.5837, 0.4235, 0.8449], ["Hf", 0.061, 0.4538, 0.8107], ["O", 0.1659, 0.7637, 0.7328], ["Hf", 0.4503, 0.2669, 0.7506], ["Hf", 0.8356, 0.9929, 0.9359], ["O", 0.8192, 0.6533, 0.9604], ["O", 0.6496, 0.3414, 0.9561], ["O", 0.9425, 0.4669, 0.9604], ["O", 0.8517, 0.3067, 0.7218], ["O", 0.9948, 0.9769, 0.6704], ["O", 0.6612, 0.8487, 0.6709], ["O", 0.9622, 0.0057, 0.9031], ["Hf", 0.0303, 0.37, 0.9363], ["O", 0.6743, 0.8497, 0.9614], ["O", 0.4767, 0.9744, 0.9522], ["O", 0.0128, 0.5303, 0.7751], ["O", 0.2363, 0.5851, 0.8656], ["O", 0.4652, 0.6765, 0.7221], ["O", 0.4928, 0.1706, 0.9023], ["Hf", 0.473, 0.3152, 0.9335], ["O", 0.3255, 0.637, 0.6687], ["O", 0.2338, 0.4568, 0.7907], ["O", 0.9157, 0.4163, 0.8972], ["O", 0.7542, 0.0953, 0.9019], ["Hf", 0.4389, 0.7417, 0.863], ["O", 0.0711, 0.296, 0.8977], ["Hf", 0.9046, 0.2424, 0.8675], ["O", 0.4769, 0.8083, 0.911], ["Hf", 0.0812, 0.6197, 0.8851], ["O", 0.9396, 0.7827, 0.7478], ["O", 0.8463, 0.8501, 0.8143], ["O", 0.3125, 0.1353, 0.6686], ["Hf", 0.949, 0.7318, 0.8256], ["O", 0.0375, 0.613, 0.8391], ["Hf", 0.2604, 0.4039, 0.8736], ["Hf", 0.347, 0.5175, 0.6968], ["O", 0.7462, 0.7184, 0.7122], ["O", 0.4887, 0.9471, 0.8649], ["Hf", 0.4365, 0.2237, 0.8615], ["O", 0.9712, 0.2653, 0.7793], ["O", 0.2401, 0.8214, 0.8996], ["O", 0.3516, 0.2995, 0.8961], ["O", 0.805, 0.6732, 0.86], ["Hf", 0.6999, 0.3697, 0.8127], ["Hf", 0.6493, 0.837, 0.7141], ["Hf", 0.6538, 0.8301, 0.8043], ["O", 0.1278, 0.8096, 0.6705], ["Hf", 0.7745, 0.1598, 0.7623], ["O", 0.6669, 0.0316, 0.7249], ["Hf", 0.6669, 0.1808, 0.694], ["Hf", 0.1275, 0.9344, 0.7613], ["O", 0.8841, 0.5783, 0.7124], ["O", 0.5219, 0.0253, 0.6684], ["O", 0.5033, 0.4985, 0.6723], ["O", 0.68, 0.3503, 0.6694], ["O", 0.6444, 0.4807, 0.9077], ["O", 0.5317, 0.3586, 0.7904]]}, "structure_after_r2scan": {"lattice_angstrom": [[9.567, 5.524, 0.0], [-9.567, 5.524, 0.0], [0.0, 0.0, 44.667]], "sites_fractional": [["Ga", 0.0034, 0.5022, 0.6302], ["Ga", 0.1625, 0.8314, 0.6286], ["Ga", 0.9966, 0.9952, 0.6282], ["Ga", 0.1698, 0.3331, 0.6258], ["Ga", 0.3325, 0.6651, 0.6283], ["Ga", 0.3345, 0.163, 0.6286], ["Ga", 0.5008, 0.5006, 0.629], ["Ga", 0.6662, 0.8346, 0.6306], ["Ga", 0.503, 0.0007, 0.6278], ["Ga", 0.6707, 0.3362, 0.6273], ["Ga", 0.8355, 0.6677, 0.6253], ["Ga", 0.8332, 0.1657, 0.6259], ["N", 0.1669, 0.6669, 0.6143], ["N", 0.3335, 0.9968, 0.6142], ["N", 0.1668, 0.1637, 0.6139], ["N", 0.3362, 0.4994, 0.6134], ["N", 0.4998, 0.8327, 0.6144], ["N", 0.5007, 0.3333, 0.6147], ["N", 0.6654, 0.6674, 0.6143], ["N", 0.8322, 0.9985, 0.6138], ["N", 0.6674, 0.1685, 0.6131], ["N", 0.8376, 0.5001, 0.6134], ["N", 0.0004, 0.834, 0.6125], ["N", 0.0024, 0.3344, 0.6137], ["Ga", 0.1665, 0.6666, 0.5706], ["Ga", 0.3332, 0.9992, 0.5704], ["Ga", 0.1665, 0.1657, 0.5702], ["Ga", 0.3343, 0.5004, 0.5699], ["Ga", 0.5002, 0.8333, 0.5706], ["Ga", 0.4998, 0.3335, 0.5705], ["Ga", 0.6659, 0.6672, 0.5704], ["Ga", 0.833, 0.9991, 0.5702], ["Ga", 0.6664, 0.1669, 0.5696], ["Ga", 0.8346, 0.4998, 0.5699], ["Ga", 0.0007, 0.8339, 0.5695], ["Ga", 0.0004, 0.3342, 0.57], ["N", 0.0, 0.5, 0.5557], ["N", 0.1667, 0.8333, 0.5557], ["N", 0.0, 0.0, 0.5557], ["N", 0.1667, 0.3333, 0.5557], ["N", 0.3333, 0.6667, 0.5557], ["N", 0.3333, 0.1667, 0.5557], ["N", 0.5, 0.5, 0.5557], ["N", 0.6667, 0.8333, 0.5557], ["N", 0.5, 0.0, 0.5557], ["N", 0.6667, 0.3333, 0.5557], ["N", 0.8333, 0.6667, 0.5557], ["N", 0.8333, 0.1667, 0.5557], ["Ga", 0.0, 0.5, 0.5119], ["Ga", 0.1667, 0.8333, 0.5119], ["Ga", 0.0, 0.0, 0.5119], ["Ga", 0.1667, 0.3333, 0.5119], ["Ga", 0.3333, 0.6667, 0.5119], ["Ga", 0.3333, 0.1667, 0.5119], ["Ga", 0.5, 0.5, 0.5119], ["Ga", 0.6667, 0.8333, 0.5119], ["Ga", 0.5, 0.0, 0.5119], ["Ga", 0.6667, 0.3333, 0.5119], ["Ga", 0.8333, 0.6667, 0.5119], ["Ga", 0.8333, 0.1667, 0.5119], ["N", 0.1667, 0.6667, 0.4975], ["N", 0.3333, 1.0, 0.4975], ["N", 0.1667, 0.1667, 0.4975], ["N", 0.3333, 0.5, 0.4975], ["N", 0.5, 0.8333, 0.4975], ["N", 0.5, 0.3333, 0.4975], ["N", 0.6667, 0.6667, 0.4975], ["N", 0.8333, 1.0, 0.4975], ["N", 0.6667, 0.1667, 0.4975], ["N", 0.8333, 0.5, 0.4975], ["N", 0.0, 0.8333, 0.4975], ["N", 1.0, 0.3333, 0.4975], ["Ga", 0.1667, 0.6667, 0.4537], ["Ga", 0.3333, 1.0, 0.4537], ["Ga", 0.1667, 0.1667, 0.4537], ["Ga", 0.3333, 0.5, 0.4537], ["Ga", 0.5, 0.8333, 0.4537], ["Ga", 0.5, 0.3333, 0.4537], ["Ga", 0.6667, 0.6667, 0.4537], ["Ga", 0.8333, 1.0, 0.4537], ["Ga", 0.6667, 0.1667, 0.4537], ["Ga", 0.8333, 0.5, 0.4537], ["Ga", 0.0, 0.8333, 0.4537], ["Ga", 1.0, 0.3333, 0.4537], ["N", 0.0, 0.5, 0.4394], ["N", 0.1667, 0.8333, 0.4394], ["N", 0.0, 0.0, 0.4394], ["N", 0.1667, 0.3333, 0.4394], ["N", 0.3333, 0.6667, 0.4394], ["N", 0.3333, 0.1667, 0.4394], ["N", 0.5, 0.5, 0.4394], ["N", 0.6667, 0.8333, 0.4394], ["N", 0.5, 0.0, 0.4394], ["N", 0.6667, 0.3333, 0.4394], ["N", 0.8333, 0.6667, 0.4394], ["N", 0.8333, 0.1667, 0.4394], ["Ga", 0.0, 0.5, 0.3956], ["Ga", 0.1667, 0.8333, 0.3956], ["Ga", 0.0, 0.0, 0.3956], ["Ga", 0.1667, 0.3333, 0.3956], ["Ga", 0.3333, 0.6667, 0.3956], ["Ga", 0.3333, 0.1667, 0.3956], ["Ga", 0.5, 0.5, 0.3956], ["Ga", 0.6667, 0.8333, 0.3956], ["Ga", 0.5, 0.0, 0.3956], ["Ga", 0.6667, 0.3333, 0.3956], ["Ga", 0.8333, 0.6667, 0.3956], ["Ga", 0.8333, 0.1667, 0.3956], ["N", 0.1667, 0.6667, 0.3812], ["N", 0.3333, 1.0, 0.3812], ["N", 0.1667, 0.1667, 0.3812], ["N", 0.3333, 0.5, 0.3812], ["N", 0.5, 0.8333, 0.3812], ["N", 0.5, 0.3333, 0.3812], ["N", 0.6667, 0.6667, 0.3812], ["N", 0.8333, 1.0, 0.3812], ["N", 0.6667, 0.1667, 0.3812], ["N", 0.8333, 0.5, 0.3812], ["N", 0.0, 0.8333, 0.3812], ["N", 1.0, 0.3333, 0.3812], ["H", 0.3333, 1.0, 0.3584], ["H", 0.1667, 0.1667, 0.3584], ["H", 0.3333, 0.5, 0.3584], ["H", 0.5, 0.8333, 0.3584], ["H", 0.6667, 0.6667, 0.3584], ["H", 0.6667, 0.1667, 0.3584], ["H", 0.8333, 0.5, 0.3584], ["H", 0.0, 0.8333, 0.3584], ["H", 1.0, 0.3333, 0.3584], ["Ga", 0.9923, 0.4989, 0.0011], ["Ga", 0.1661, 0.833, 0.0011], ["Ga", 0.9994, 0.9988, 0.0009], ["Ga", 0.1675, 0.3361, 0.0007], ["Ga", 0.3387, 0.6642, 0.0029], ["Ga", 0.3295, 0.1646, 0.9988], ["Ga", 0.4991, 0.499, 0.0], ["Ga", 0.6666, 0.8384, 0.0032], ["Ga", 0.498, 0.0003, 0.9953], ["Ga", 0.6657, 0.3353, 0.9977], ["Ga", 0.8304, 0.6677, 0.0007], ["Ga", 0.8387, 0.1705, 0.9992], ["N", 0.1666, 0.6636, 0.0137], ["N", 0.3353, 0.0014, 0.0134], ["N", 0.1657, 0.1672, 0.014], ["N", 0.3355, 0.498, 0.0158], ["N", 0.4997, 0.8398, 0.015], ["N", 0.4983, 0.3317, 0.0135], ["N", 0.6633, 0.6679, 0.0148], ["N", 0.8355, 0.0042, 0.0152], ["N", 0.6664, 0.1666, 0.0111], ["N", 0.8276, 0.4993, 0.0152], ["N", 0.9997, 0.8323, 0.0149], ["N", 0.9995, 0.3358, 0.015], ["Ga", 0.1662, 0.6659, 0.058], ["Ga", 0.3348, 0.0009, 0.0573], ["Ga", 0.1671, 0.1669, 0.0578], ["Ga", 0.3338, 0.4992, 0.0588], ["Ga", 0.5001, 0.8356, 0.0583], ["Ga", 0.4999, 0.333, 0.0574], ["Ga", 0.666, 0.6662, 0.0583], ["Ga", 0.8343, 0.0014, 0.0585], ["Ga", 0.6661, 0.1663, 0.0565], ["Ga", 0.8319, 0.4994, 0.0583], ["Ga", 0.9998, 0.8331, 0.0583], ["Ga", 0.9998, 0.3334, 0.0582], ["N", 0.0, 0.5, 0.0725], ["N", 0.1667, 0.8333, 0.0725], ["N", 0.0, 0.0, 0.0725], ["N", 0.1667, 0.3333, 0.0725], ["N", 0.3333, 0.6667, 0.0725], ["N", 0.3333, 0.1667, 0.0725], ["N", 0.5, 0.5, 0.0725], ["N", 0.6667, 0.8333, 0.0725], ["N", 0.5, 0.0, 0.0725], ["N", 0.6667, 0.3333, 0.0725], ["N", 0.8333, 0.6667, 0.0725], ["N", 0.8333, 0.1667, 0.0725], ["Ga", 0.0, 0.5, 0.1163], ["Ga", 0.1667, 0.8333, 0.1163], ["Ga", 0.0, 0.0, 0.1163], ["Ga", 0.1667, 0.3333, 0.1163], ["Ga", 0.3333, 0.6667, 0.1163], ["Ga", 0.3333, 0.1667, 0.1163], ["Ga", 0.5, 0.5, 0.1163], ["Ga", 0.6667, 0.8333, 0.1163], ["Ga", 0.5, 0.0, 0.1163], ["Ga", 0.6667, 0.3333, 0.1163], ["Ga", 0.8333, 0.6667, 0.1163], ["Ga", 0.8333, 0.1667, 0.1163], ["N", 0.1667, 0.6667, 0.1306], ["N", 0.3333, 1.0, 0.1306], ["N", 0.1667, 0.1667, 0.1306], ["N", 0.3333, 0.5, 0.1306], ["N", 0.5, 0.8333, 0.1306], ["N", 0.5, 0.3333, 0.1306], ["N", 0.6667, 0.6667, 0.1306], ["N", 0.8333, 1.0, 0.1306], ["N", 0.6667, 0.1667, 0.1306], ["N", 0.8333, 0.5, 0.1306], ["N", 0.0, 0.8333, 0.1306], ["N", 1.0, 0.3333, 0.1306], ["Ga", 0.1667, 0.6667, 0.1744], ["Ga", 0.3333, 1.0, 0.1744], ["Ga", 0.1667, 0.1667, 0.1744], ["Ga", 0.3333, 0.5, 0.1744], ["Ga", 0.5, 0.8333, 0.1744], ["Ga", 0.5, 0.3333, 0.1744], ["Ga", 0.6667, 0.6667, 0.1744], ["Ga", 0.8333, 1.0, 0.1744], ["Ga", 0.6667, 0.1667, 0.1744], ["Ga", 0.8333, 0.5, 0.1744], ["Ga", 0.0, 0.8333, 0.1744], ["Ga", 1.0, 0.3333, 0.1744], ["N", 0.0, 0.5, 0.1888], ["N", 0.1667, 0.8333, 0.1888], ["N", 0.0, 0.0, 0.1888], ["N", 0.1667, 0.3333, 0.1888], ["N", 0.3333, 0.6667, 0.1888], ["N", 0.3333, 0.1667, 0.1888], ["N", 0.5, 0.5, 0.1888], ["N", 0.6667, 0.8333, 0.1888], ["N", 0.5, 0.0, 0.1888], ["N", 0.6667, 0.3333, 0.1888], ["N", 0.8333, 0.6667, 0.1888], ["N", 0.8333, 0.1667, 0.1888], ["Ga", 0.0, 0.5, 0.2326], ["Ga", 0.1667, 0.8333, 0.2326], ["Ga", 0.0, 0.0, 0.2326], ["Ga", 0.1667, 0.3333, 0.2326], ["Ga", 0.3333, 0.6667, 0.2326], ["Ga", 0.3333, 0.1667, 0.2326], ["Ga", 0.5, 0.5, 0.2326], ["Ga", 0.6667, 0.8333, 0.2326], ["Ga", 0.5, 0.0, 0.2326], ["Ga", 0.6667, 0.3333, 0.2326], ["Ga", 0.8333, 0.6667, 0.2326], ["Ga", 0.8333, 0.1667, 0.2326], ["N", 0.1667, 0.6667, 0.2469], ["N", 0.3333, 1.0, 0.2469], ["N", 0.1667, 0.1667, 0.2469], ["N", 0.3333, 0.5, 0.2469], ["N", 0.5, 0.8333, 0.2469], ["N", 0.5, 0.3333, 0.2469], ["N", 0.6667, 0.6667, 0.2469], ["N", 0.8333, 1.0, 0.2469], ["N", 0.6667, 0.1667, 0.2469], ["N", 0.8333, 0.5, 0.2469], ["N", 0.0, 0.8333, 0.2469], ["N", 1.0, 0.3333, 0.2469], ["H", 0.3333, 1.0, 0.2697], ["H", 0.1667, 0.1667, 0.2697], ["H", 0.3333, 0.5, 0.2697], ["H", 0.5, 0.8333, 0.2697], ["H", 0.6667, 0.6667, 0.2697], ["H", 0.6667, 0.1667, 0.2697], ["H", 0.8333, 0.5, 0.2697], ["H", 0.0, 0.8333, 0.2697], ["H", 1.0, 0.3333, 0.2697], ["La", 0.1256, 0.9481, 0.9208], ["La", 0.1026, 0.0997, 0.8254], ["O", 0.0168, 0.4863, 0.6709], ["O", 0.1606, 0.4636, 0.7231], ["Hf", 0.5436, 0.6838, 0.9359], ["O", 0.3092, 0.3131, 0.7222], ["O", 0.5912, 0.21, 0.839], ["O", 0.8856, 0.0743, 0.851], ["Hf", 0.5538, 0.0306, 0.9063], ["Hf", 0.0002, 0.3192, 0.6904], ["Hf", 0.8487, 0.8897, 0.8694], ["O", 0.7186, 0.834, 0.7593], ["O", 0.3126, 0.0702, 0.8405], ["Hf", 0.6121, 0.584, 0.8715], ["Hf", 0.1598, 0.1454, 0.6909], ["O", 0.306, 0.3001, 0.8416], ["O", 0.2996, 0.2773, 0.7785], ["O", 0.5809, 0.6262, 0.7912], ["La", 0.3329, 0.9512, 0.7026], ["O", 0.1386, 0.9854, 0.7161], ["O", 0.0287, 0.1852, 0.719], ["O", 0.3868, 0.678, 0.9626], ["O", 0.8727, 0.3518, 0.8307], ["O", 0.7217, 0.7923, 0.9087], ["Hf", 0.6842, 0.5153, 0.6928], ["O", 0.9712, 0.6926, 0.9095], ["O", 0.4457, 0.5784, 0.8981], ["O", 0.1664, 0.5797, 0.9235], ["O", 0.838, 0.6624, 0.6661], ["O", 0.9843, 0.9831, 0.96], ["O", 0.3262, 0.1673, 0.9573], ["O", 0.1779, 0.8282, 0.9602], ["Hf", 0.0297, 0.5509, 0.7333], ["O", 0.4582, 0.7962, 0.8179], ["O", 0.8755, 0.1769, 0.9577], ["O", 0.8115, 0.5876, 0.7972], ["O", 0.8311, 0.1825, 0.6674], ["O", 0.0602, 0.0855, 0.7719], ["O", 0.1694, 0.3683, 0.961], ["Hf", 0.7401, 0.6588, 0.7597], ["O", 0.3402, 0.0547, 0.7591], ["La", 0.4487, 0.0032, 0.8122], ["Hf", 0.8218, 0.5265, 0.9322], ["Hf", 0.3024, 0.7749, 0.9384], ["O", 0.6927, 0.2608, 0.7767], ["O", 0.0363, 0.9081, 0.8589], ["O", 0.0927, 0.3369, 0.8428], ["Hf", 0.1503, 0.296, 0.7569], ["O", 0.4979, 0.498, 0.9575], ["O", 0.1732, 0.3247, 0.6686], ["O", 0.6833, 0.02, 0.7929], ["Hf", 0.4179, 0.4462, 0.8068], ["O", 0.1208, 0.8842, 0.8026], ["O", 0.6023, 0.4777, 0.7352], ["Hf", 0.9797, 0.7815, 0.7001], ["O", 0.6416, 0.7855, 0.8535], ["O", 0.5297, 0.1989, 0.7178], ["O", 0.4303, 0.5547, 0.845], ["O", 0.5817, 0.4323, 0.843], ["Hf", 0.0724, 0.4664, 0.8112], ["O", 0.1413, 0.7502, 0.7245], ["Hf", 0.4491, 0.2723, 0.7498], ["Hf", 0.8392, 0.9971, 0.9362], ["O", 0.8143, 0.6529, 0.9605], ["O", 0.6503, 0.3452, 0.956], ["O", 0.9427, 0.4711, 0.9604], ["O", 0.8614, 0.3159, 0.7221], ["O", 0.9985, 0.9877, 0.6695], ["O", 0.6625, 0.8507, 0.6707], ["O", 0.9676, 0.0144, 0.9036], ["Hf", 0.0315, 0.3752, 0.9365], ["O", 0.6768, 0.8547, 0.9618], ["O", 0.4792, 0.9799, 0.9526], ["O", 0.0366, 0.555, 0.7761], ["O", 0.2402, 0.5943, 0.8661], ["O", 0.4737, 0.6854, 0.7217], ["O", 0.4908, 0.1743, 0.9029], ["Hf", 0.4746, 0.3208, 0.9336], ["O", 0.3282, 0.6355, 0.6684], ["O", 0.2438, 0.4637, 0.7912], ["O", 0.9179, 0.4253, 0.8972], ["O", 0.7577, 0.1071, 0.9023], ["Hf", 0.4433, 0.7496, 0.8629], ["O", 0.0733, 0.3048, 0.8977], ["Hf", 0.908, 0.2523, 0.8674], ["O", 0.4806, 0.8153, 0.9112], ["Hf", 0.0841, 0.6286, 0.8857], ["O", 0.9458, 0.7869, 0.7496], ["O", 0.8514, 0.8601, 0.816], ["O", 0.3167, 0.1428, 0.6695], ["Hf", 0.9549, 0.7417, 0.826], ["O", 0.0446, 0.6259, 0.8399], ["Hf", 0.264, 0.4124, 0.8739], ["Hf", 0.3531, 0.5235, 0.6973], ["O", 0.7559, 0.7236, 0.7121], ["O", 0.4941, 0.9555, 0.865], ["Hf", 0.4419, 0.2328, 0.8619], ["O", 0.9807, 0.2849, 0.7793], ["O", 0.2452, 0.8297, 0.8999], ["O", 0.3519, 0.3059, 0.8967], ["O", 0.8092, 0.6803, 0.8602], ["Hf", 0.7071, 0.3778, 0.8127], ["Hf", 0.6603, 0.8425, 0.714], ["Hf", 0.6596, 0.8329, 0.8044], ["O", 0.1396, 0.8248, 0.6694], ["Hf", 0.7862, 0.1657, 0.7624], ["O", 0.677, 0.038, 0.7249], ["Hf", 0.6726, 0.1843, 0.6941], ["Hf", 0.1227, 0.9533, 0.7623], ["O", 0.8701, 0.5688, 0.7163], ["O", 0.5235, 0.0307, 0.669], ["O", 0.5058, 0.5013, 0.672], ["O", 0.6832, 0.3526, 0.6694], ["O", 0.6456, 0.4842, 0.9069], ["O", 0.5369, 0.3578, 0.7894]]}, "definitions": "The barrier for holes is the channel's valence edge less the insulator's, and that for electrons is the insulator's conduction edge less the channel's. By our own rule, the glass's valence edge passes over one filled level for every 20 anions, which in oxides usually puts it 0.2 to 0.7 eV under the highest, and with nitrogen can put it further. Its conduction edge passes over up to as many empty levels that are spread over fewer than ten atoms.", "run_times": ["r²SCAN and HSE06 on the channel's crystal (4 atoms): 11 s on 16 vCPUs (Intel Xeon).", "melt, quench and vibrations of the glass with PET-MAD, 6 runs (106 atoms): 1,339 to 1,938 s each on 4 vCPUs (AMD EPYC).", "r²SCAN relaxation of the glass in the DFT code, 6 runs (106 atoms): 173 to 441 s each on 16 vCPUs (AMD EPYC, Intel Xeon).", "levels of the glass in the DFT code, once with HSE06 and twice with dielectric-dependent PBE0, 6 runs (106 atoms): 516 to 2,639 s each on 16 vCPUs (AMD EPYC, Intel Xeon).", "melt and quench of the insulator on the channel with PET-MAD, 10 runs (283 atoms): 720 to 1,614 s each on 16 vCPUs (AMD EPYC, Intel Xeon).", "r²SCAN relaxation of the stack in the DFT code, 10 runs (373 atoms): 406 to 977 s each on 16 vCPUs (AMD EPYC, Intel Xeon)."]}